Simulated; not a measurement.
{"title": "Ge₂H₆(g) → GeH₃* + GeH₃*, at the two atoms of one dimer (bare Ge and bare Ge) on otherwise Cl-covered Ge(001)-2×1", "sort": "dissociative adsorption", "process": "epitaxy on Ge from the vapour, or its doping, pretreatment or contamination", "equation": "Ge₂H₆(g) → GeH₃* + GeH₃*", "surface": "Cl-covered Ge(001)-2×1: rows of dimers, eight to a cell. Each dangling bond bears Cl, except at the reacting site. The site is the two atoms of one dimer (Ge and Ge), which are bare. What it costs to uncover a site isn't counted. In the equation, * marks a group on the surface.", "molecules": ["digermane"], "series": [{"series": "dissociative adsorption, as the cover of the other sites changes (reaction: Ge₂H₆(g) → GeH₃* + GeH₃*; crystal: Ge; face: (001)-2×1; at the two atoms of one dimer (bare Ge and bare Ge))", "what_changes": "the cover of the other sites", "here": "Cl"}, {"series": "dissociative adsorption, as the crystal changes (reaction: Ge₂H₆(g) → GeH₃* + GeH₃*; face: (001)-2×1; cover of the other sites: Cl; site: the two atoms of one dimer)", "what_changes": "the crystal", "here": "Ge, at the two atoms of one dimer (bare Ge and bare Ge)"}, {"series": "dissociative adsorption, as the reaction changes (crystal: Ge; face: (001)-2×1; cover of the other sites: Cl; at the two atoms of one dimer (bare Ge and bare Ge))", "what_changes": "the reaction", "here": "Ge₂H₆(g) → GeH₃* + GeH₃*"}], "method": {"slab": "The slab has 7 atomic layers, and was built at the bulk's r²SCAN+rVV10 lattice constants. Its lowest two layers are held, as is the underside's ending of H. The top's reconstruction and cover were chosen, and weren't tested against others. For this record DFT relaxed all but the 64 held atoms of the slab's 158 (Ge₁₁₂H₃₂Cl₁₄), in a periodic cell of 16.00 by 16.00 Å at 90° (2.56 nm²) that is 27.5 Å high.", "dft": "Plane-wave PAW DFT in our DFT code, with a cutoff of 510 eV (around which the plane waves fade out), the single k-point (0.25, 0.25), Gaussian smearing of 0.02 eV and a dipole correction. Each gas is one molecule in a box, at the same cutoff. Structures were converged on r²SCAN+rVV10's own forces, to 0.03 eV/Å unless a doubt says otherwise, by our optimiser, in which a learned potential only chooses the next point. Each energy is then a single point with a search for lower electronic states, magnetic ones included. The values in HSE06-D3(BJ), rev-vdW-DF2 and RPBE are such single points on r²SCAN+rVV10's structures, and not those methods' own minima or saddles. RPBE has no dispersion term, so can put a state that dispersion binds, as it does a large adsorbed molecule, far too high.", "search": "Paths were searched with the potential PET-MAD (PET-MAD-S 1.6, learned from r²SCAN without spin), with D3(BJ) added. From 2 choices of reacting atoms it relaxed 112 poses with the bonds half made, tried to climb from 18 of them to saddles, and drove the bonds from 10 other starts, and found 12 paths, repeats included. 3 of the lowest paths were then tried in DFT. The record gives one that runs downhill from the gas if there is one, and otherwise the lowest, preferring those without side reactions. Each saddle has a negative curvature in DFT, and was followed down on both sides. A lower path, or another reaction altogether, may exist. Any barrier between the gas and the path's start wasn't searched for in DFT.", "clusters": "A value “on a cluster” is the slab's in HSE06-D3(BJ), plus the named method's less HSE06-D3(BJ)'s on H18Ge11, which is cut from each structure around the reacting atoms, with H on its 12 cut bonds. A gas is its own cluster. Those runs are our DFT code's, all-electron and scalar-relativistic, with the functionals in x2c-TZVPPall with added diffuse functions, and with no counterpoise correction. Whatever the cluster leaves out, such as most of a molecule's binding by dispersion, stays the hybrid's. As a test of the cut, the change from r²SCAN+rVV10 to HSE06-D3(BJ) in the reaction energy differs by 0.11 eV between cluster and slab, or 5% of that value.", "zero_point_terms": "They are harmonic, from the vibrations of 14 atoms at and around the reacting bonds, with all the others held. Each is for r²SCAN+rVV10's own states, and needn't suit a method whose value is between others.", "warnings": "The optimiser's points go through the program's interface for dynamics, which can warn of a trajectory's energy whenever the search jumps to an unrelated structure. A real change of electronic state at a given structure shows against its single point, and is then listed as a doubt."}, "known_errors": ["This sort of step missed our check against measurements. Against 3 measured activation energies of hydrides' and HCl's sticking on Si(001) and Ge(001), with zero-point terms added and the lowest of our mechanisms for each, r²SCAN+rVV10 was off by 0.33 eV on average (98% of their mean size), and too low in each. On the same structures the error was 0.26 eV (77%) in HSE06-D3(BJ), 0.21 eV (62%) in rev-vdW-DF2, 0.19 eV (57%) in RPBE. An apparent activation energy of sticking is only a rough measure of the saddle's energy from the gas.", "In 94 random steps of this kind, a second search with two to four times the tries found a path more than 0.1 eV lower, or one with no barrier, in 6, where barriers averaged 1.0 eV. Six slower ones hadn't ended, and neither search can find a mechanism that wasn't among its routes.", "On our structures, mostly of non-metals, VASP's single points repeated 133 of r²SCAN+rVV10's barriers to 0.008 eV on average (1% of their mean size), and 159 reaction energies to 0.012 eV (1%). A finer k-mesh moved such values by under 0.01 eV on average (under 1%), and by 0.17 eV at most.", "Energies are electronic ones, extrapolated to no smearing, with no zero-point, thermal or entropy terms and no spin–orbit coupling. They hold for this slab and coverage, and the slab's size wasn't varied for this case."], "doubts": ["Some of these results are doubtful; see the notes after them."], "reacting_bonds": {"site_and_mechanism": "GeH₃ goes to a surface Ge atom and GeH₃ to the other", "bonds_to_form": ["Ge159–Ge11", "Ge160–Ge12"], "bonds_to_break": ["Ge159–Ge160"]}, "outcome": "One saddle was found on the path.", "values": [{"quantity": "barrier", "definition": "The energy of the saddle less that of the path's start.", "eV": null}, {"quantity": "saddle's energy from the gas", "definition": "The energy of the saddle less that of the reactants apart. It's negative where the saddle lies below the gas's level.", "eV": null}, {"quantity": "reverse barrier", "definition": "The energy of the saddle less that of the path's end.", "eV": null}, {"quantity": "adsorption energy", "definition": "The energy of the path's start less that of the reactants apart. It's negative where the gas binds, before it reacts. Only places near the reacting sites were searched.", "eV": {"r²SCAN+rVV10": -0.85, "HSE06-D3(BJ)": -1.0, "rev-vdW-DF2": -0.77, "RPBE": -0.1, "ωB97M-V on a cluster": -0.91}, "agreement": "The slab's 3 methods with dispersion agree on the sign, and span 0.23 eV, or 27% of r²SCAN+rVV10's value. RPBE, without dispersion, has the same sign as r²SCAN+rVV10.", "zero_point_term_to_add_eV": {"r²SCAN+rVV10": 0.0}}, {"quantity": "reaction energy", "definition": "The energy of the path's end less that of the reactants apart. It's negative where the step releases energy. The product is the minimum in which this path ends, and may not be the lowest.", "eV": {"r²SCAN+rVV10": -2.22, "HSE06-D3(BJ)": -2.43, "rev-vdW-DF2": -1.81, "RPBE": -0.95, "ωB97M-V on a cluster": -2.36}, "agreement": "The slab's 3 methods with dispersion agree on the sign, and span 0.62 eV, or 28% of r²SCAN+rVV10's value. RPBE, without dispersion, has the same sign as r²SCAN+rVV10.", "zero_point_term_to_add_eV": {"r²SCAN+rVV10": 0.05}}], "notes": ["No rate is given, since the barrier or the vibrations that were calculated don't support one."], "states": {"about": "All of these are r²SCAN+rVV10's, unless a key names another method. An atom's number is its place in the cell, and a bonded neighbour is any atom within about 1.3 times the sum of the covalent radii, which at a saddle can be a mere contact. Energies count from the surface before the step, with any arriving gas far away. An imaginary wavenumber is from DFT's curvature along a direction that the optimiser's model gave, so its size is a lower limit. Stiff vibrations are the harmonic ones above 1300 cm⁻¹, of the atoms around the reacting bonds alone. Bader's charges are left out where their basins were doubtful, and on a slab with covalent bonds between like atoms, where their signs can mislead. Löwdin's are on another scale, and are too positive by the electrons that their orbitals miss, as their mean shows. A slab's gap and edges are those of the whole thin slab at its k-points, surface states and underside included, so they aren't the material's own. Those points omit Γ, so they can overstate even the slab's gap, and serve only to compare states. Where a molecule has no bound empty level, its LUMO is a state of its box. The dipole is the whole cell's, and is positive where its positive end is on top.", "in_order": [{"state": "the surface before the step", "is": "a minimum", "bonded_neighbours_Å": {"Ge11": "Ge23 2.43, Ge27 2.44, Ge12 2.53", "Ge12": "Ge11 2.53, Ge28 2.53, Ge24 2.53"}, "loewdin_charges_e": {"Ge11": 0.26, "Ge12": 0.01, "mean of all atoms": 0.03}, "gap_eV": {"r²SCAN+rVV10": 1.1, "HSE06-D3(BJ)": 1.51}, "band_edges_from_the_vacuum_eV": {"r²SCAN+rVV10": {"highest_filled": -6.46, "lowest_empty": -5.36}, "HSE06-D3(BJ)": {"highest_filled": -6.7, "lowest_empty": -5.19}}, "dipole_e_Å": -1.9}, {"state": "the arriving gas", "is": "a molecule of Ge₂H₆", "lengths_Å": {"Ge159–Ge160": 2.4}, "stiff_vibrations_per_cm": [2136, 2141, 2145, 2146, 2155, 2156], "bonded_neighbours_Å": {"Ge159": "H166 1.52, H165 1.52, H164 1.52, Ge160 2.40", "Ge160": "H162 1.52, H163 1.52, H161 1.52, Ge159 2.40"}, "loewdin_charges_e": {"Ge159": 0.28, "Ge160": 0.28, "mean of all atoms": 0.04}, "homo_lumo_gap_eV": {"r²SCAN+rVV10": 6.99, "HSE06-D3(BJ)": 7.16}}, {"state": "the path's start", "is": "a minimum", "energy_eV": -0.85, "lengths_Å": {"Ge159–Ge11": 3.94, "Ge160–Ge12": 3.35, "Ge159–Ge160": 2.41}, "stiff_vibrations_per_cm": [1795, 2146, 2157, 2171, 2180, 2190], "bonded_neighbours_Å": {"Ge11": "Ge27 2.53, Ge23 2.53, Ge12 2.59", "Ge12": "H161 1.77, Ge24 2.45, Ge28 2.45, Ge11 2.59", "Ge159": "H164 1.52, H166 1.52, H165 1.52, Ge160 2.41", "Ge160": "H163 1.52, H162 1.52, H161 1.64, Ge159 2.41"}, "loewdin_charges_e": {"Ge11": -0.04, "Ge12": 0.2, "Ge159": 0.3, "Ge160": 0.41, "mean of all atoms": 0.03}, "gap_eV": {"r²SCAN+rVV10": 1.55, "HSE06-D3(BJ)": 1.97}, "dipole_e_Å": -1.32, "other_bonds_since_the_reactants": "Ge12–H161 formed"}, {"state": "the saddle", "is": "a saddle", "energy_eV": 0.17, "lengths_Å": {"Ge159–Ge11": 2.7, "Ge160–Ge12": 2.6, "Ge159–Ge160": 2.7}, "angles_deg": {"Ge160–Ge159–Ge11": 78, "Ge159–Ge160–Ge12": 101}, "imaginary_wavenumber_per_cm": 142, "stiff_vibrations_per_cm": [1437, 1980, 2067, 2087, 2116, 2170], "bonded_neighbours_Å": {"Ge11": "Ge23 2.51, Ge27 2.52, Ge12 2.60, Ge159 2.70", "Ge12": "H161 1.67, Ge24 2.44, Ge28 2.44, Ge160 2.60, Ge11 2.60", "Ge159": "H166 1.52, H164 1.53, H165 1.55, Ge160 2.70, Ge11 2.70", "Ge160": "H163 1.53, H162 1.54, H161 1.92, Ge12 2.60, Ge159 2.70"}, "loewdin_charges_e": {"Ge11": 0.05, "Ge12": 0.08, "Ge159": 0.3, "Ge160": 0.26, "mean of all atoms": 0.03}, "gap_eV": {"r²SCAN+rVV10": 1.47, "HSE06-D3(BJ)": 1.83}, "dipole_e_Å": -1.56, "other_bonds_since_the_reactants": "Ge12–H161 formed, and Ge160–H161 parted"}, {"state": "the path's end", "is": "a minimum", "energy_eV": -2.22, "lengths_Å": {"Ge159–Ge11": 2.44, "Ge160–Ge12": 2.44, "Ge159–Ge160": 4.64}, "stiff_vibrations_per_cm": [2150, 2153, 2175, 2179, 2187, 2187], "bonded_neighbours_Å": {"Ge11": "Ge159 2.44, Ge23 2.46, Ge27 2.46, Ge12 2.52", "Ge12": "Ge160 2.44, Ge24 2.46, Ge28 2.46, Ge11 2.52", "Ge159": "H164 1.52, H166 1.52, H165 1.52, Ge11 2.44", "Ge160": "H161 1.52, H162 1.52, H163 1.52, Ge12 2.44"}, "loewdin_charges_e": {"Ge11": 0.02, "Ge12": 0.02, "Ge159": 0.32, "Ge160": 0.32, "mean of all atoms": 0.03}, "gap_eV": {"r²SCAN+rVV10": 1.74, "HSE06-D3(BJ)": 2.14}, "dipole_e_Å": -1.63}]}, "structures": {"about": "Positions in Å of the reacting groups and the atoms that hold them, with the vacuum along +z. The slab is periodic in its plane, so two bonded atoms may be printed a cell apart. The minima and saddles are r²SCAN+rVV10's.", "the path's start": "Ge11 8.50 8.00 15.83; Ge12 11.00 8.00 15.17; Ge23 8.11 6.17 14.13; Ge24 11.90 6.01 14.05; Ge27 8.12 9.83 14.13; Ge28 11.90 9.99 14.05; Ge159 10.23 7.80 19.37; Ge160 12.35 7.94 18.23; H161 11.99 8.00 16.64; H162 13.13 9.24 18.36; H163 13.25 6.72 18.25; H164 9.51 6.55 18.90; H165 10.55 7.72 20.86; H166 9.45 9.07 19.06", "the saddle": "Ge11 8.79 8.00 15.66; Ge12 11.38 8.00 15.35; Ge23 8.11 6.12 14.14; Ge24 11.93 5.99 14.07; Ge27 8.08 9.88 14.14; Ge28 11.91 10.01 14.06; Ge159 8.61 7.91 18.36; Ge160 11.28 7.85 17.95; H161 12.56 8.03 16.53; H162 11.95 9.07 18.60; H163 12.05 6.61 18.40; H164 7.29 7.15 18.18; H165 9.22 7.25 19.62; H166 8.39 9.38 18.64", "the path's end": "Ge11 8.74 7.99 15.47; Ge12 11.26 7.99 15.47; Ge23 8.12 6.06 14.08; Ge24 11.88 6.06 14.08; Ge27 8.11 9.94 14.10; Ge28 11.89 9.94 14.10; Ge159 7.68 7.89 17.67; Ge160 12.33 7.89 17.66; H161 13.32 6.74 17.61; H162 13.02 9.22 17.91; H163 11.25 7.62 18.70; H164 6.69 6.74 17.62; H165 8.77 7.62 18.70; H166 6.99 9.21 17.93"}, "notes_on_the_results": {"doubts": ["Another proposed path, which might be lower, came to nothing in DFT. A fragment took another site first."]}, "run_times": ["relaxations with the learned potential PET-MAD and D3(BJ) (158 atoms): 47 s on 8 vCPUs (AMD EPYC).", "r²SCAN+rVV10 relaxation in our DFT code, with the learned potential PET-MAD choosing the steps, 6 runs (158 to 166 atoms): 113 to 341 s each on 16 vCPUs (AMD EPYC, Intel Xeon).", "r²SCAN+rVV10 single point in our DFT code, with a search for lower electronic states, 9 runs (158 to 166 atoms): 208 to 540 s each on 16 vCPUs (AMD EPYC, Intel Xeon).", "search for the step's paths with the learned potential PET-MAD and D3(BJ) (166 atoms): 5,873 s on 16 vCPUs (AMD EPYC).", "r²SCAN+rVV10 relaxation of a molecule in our DFT code, with the learned potential PET-MAD choosing the steps (8 atoms): 21 s on 8 vCPUs (AMD EPYC).", "r²SCAN+rVV10 single point of a molecule in our DFT code, with a search for lower electronic states (8 atoms): 20 s on 8 vCPUs (AMD EPYC).", "r²SCAN+rVV10 search for saddles and their ends in our DFT code, with the learned potential PET-MAD choosing the steps (166 atoms): 19,410 s on 16 vCPUs (AMD EPYC).", "rev-vdW-DF2 single point of a molecule in our DFT code, with a search for lower electronic states (8 atoms): 14 s on 8 vCPUs (AMD EPYC).", "RPBE single point of a molecule in our DFT code, with a search for lower electronic states (8 atoms): 6 s on 8 vCPUs (AMD EPYC).", "HSE06-D3(BJ) single point of a molecule in our DFT code, with a search for lower electronic states (8 atoms): 18 s on 8 vCPUs (AMD EPYC).", "rev-vdW-DF2 single point in our DFT code, with a search for lower electronic states (158 atoms): 143 s on 16 vCPUs (AMD EPYC).", "RPBE single point in our DFT code, with a search for lower electronic states (158 atoms): 155 s on 16 vCPUs (AMD EPYC).", "HSE06-D3(BJ) single point in our DFT code, with a search for lower electronic states (158 atoms): 40 s on one H200.", "rev-vdW-DF2 single points on 3 structures in our DFT code, with a search for lower electronic states (166 atoms): 1,557 s on 16 vCPUs (AMD EPYC 9755).", "RPBE single points on 3 structures in our DFT code, with a search for lower electronic states (166 atoms): 2,222 s on 16 vCPUs (Intel Xeon).", "HSE06-D3(BJ) single points on 3 structures in our DFT code, with a search for lower electronic states (166 atoms): 10,264 s on 32 vCPUs (Intel Xeon).", "r²SCAN+rVV10 force constants by finite differences in our DFT code, 4 runs (158 to 166 atoms): 837 to 7,055 s each on 16 vCPUs (AMD EPYC, AMD EPYC 9755, Intel Xeon).", "r²SCAN+rVV10 force constants by finite differences in our DFT code (8 atoms): 106 s on 8 vCPUs (AMD EPYC).", "single points of a molecule or a capped cluster in HSE06-D3(BJ), ωB97M-V, r²SCAN+rVV10, in a triple-zeta basis, in our DFT code, 2 runs (8 to 21 atoms): 7 to 35 s each on 8 vCPUs (AMD EPYC).", "single points of a molecule or a capped cluster in HSE06-D3(BJ), ωB97M-V, r²SCAN+rVV10, in a triple-zeta basis, in our DFT code, 3 runs (29 atoms): 37 to 105 s each on 16 vCPUs (AMD EPYC, Intel Xeon)."]}